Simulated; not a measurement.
{"formula": "FrMnHP3O10", "space_group": "C2", "property": "effective masses", "method": {"name": "r²SCAN+U without spin–orbit coupling or phonons, as the bare bands' conductivity masses, averaged over each edge's carriers at 300 K", "program": "The DFT code and BoltzTraP2 26.3.1"}, "notes": ["A carrier's mass is the harmonic mean over directions.", "The distance to the next band is the least at one k-point, among the states within 0.1 eV of the edge.", "The moments are held in their order, which a real crystal may have lost at 300 K. Another order, even of nearly the same energy, can halve or double a heavy mass.", "Values are capped at 50 mₑ. A heavier mass is only rough, and the interpolation's noise can make it far too light.", "These masses can depend strongly on the U, and with the same U two codes differed by a quarter in one of our tests. Real carriers in such a crystal may hop as small polarons, which are left out.", "The remaining notes are on the crystal's structure and ground state.", "Nearly all the compounds of Fr from which the hull is built are copies of like elements' compounds, so a missing competing phase is likelier than usual.", "In our tests on oxides, the gap in r²SCAN with a U missed measured ones by 0.5 eV on average, and was about as often too wide as too narrow.", "r²SCAN+U can choose the wrong magnetic order, or give one to a crystal that really has none."], "caution": "Some of these results are doubtful; see the notes after them.", "values": {"electron_mass_mₑ": 0.87, "electron_masses_by_direction_mₑ": {"along a": 0.58, "along b": 0.58, "normal to the ab plane": "over 50"}, "electron_density_of_states_mass_mₑ": 1.6, "effective_density_of_conduction_states_at_300_K_per_cm3": 5e+19, "distance_to_the_next_conduction_band_of_its_spin_eV": 2.7, "hole_mass_mₑ": 5.1, "hole_masses_by_direction_mₑ": {"along b": 3.5, "along a": 3.5, "normal to the ab plane": "over 50"}, "hole_density_of_states_mass_mₑ": 4.5, "effective_density_of_valence_states_at_300_K_per_cm3": 2.4e+20, "distance_to_the_next_valence_band_of_its_spin_eV": 0.85}, "structure": {"cell": {"a": 8.956, "b": 8.748, "c": 6.576, "beta": 113.01}, "sites": [["Fr", "2a", 0, 0, 0], ["Mn", "2b", 0, 0.3339, 0.5], ["H", "2b", 0, 0.7456, 0.5], ["P", "2a", 0, 0.4345, 0], ["P", "4c", 0.1765, 0.6159, 0.39], ["O", "4c", 0.0509, 0.7406, 0.357], ["O", "4c", 0.0648, 0.3478, 0.8571], ["O", "4c", 0.1419, 0.5483, 0.1473], ["O", "4c", 0.1502, 0.1699, 0.5247], ["O", "4c", 0.1637, 0.4855, 0.5363]], "relaxed_in": "r²SCAN+U (U = 1.7 eV on Mn)", "starting_structure": "a guess, made by putting other elements into another crystal's structure, with its cell estimated from like compounds, by learned potentials and a fit to DFT's volumes"}, "ground_state": {"method": "r²SCAN+U", "program": "dft", "energy_above_hull_meV_per_atom": 0, "magnetic_order": "antiferromagnetic"}, "notes_on_the_results": {"notes": ["Electrons: 0.58 mₑ along a, 0.58 along b and over 100000 normal to the ab plane, with a harmonic mean of 0.87. Their density-of-states mass, with all bands and valleys, is 1.59 mₑ. At the edge's own wavevector, the next band of its spin lies 2.80 eV higher. Among the states within 0.1 eV of the edge, that vertical distance falls to about 2.70 eV.", "Holes: 3.49 mₑ along b, 3.49 along a and 71 normal to the ab plane, with a harmonic mean of 5.11. Their density-of-states mass, with all bands and valleys, is 4.53 mₑ. At the edge's own wavevector, the next band of its spin lies 1.04 eV lower. Among the states within 0.1 eV of the edge, that vertical distance falls to about 0.85 eV.", "The gap of these bands, 1.22 eV, is well under HSE06's, 2.86, but HSE06 can overstate the gaps of such compounds, so either may be the nearer.", "The magnetic cell is twice as large as the crystal's primitive cell. That folds the bands, so the next band can be the same one, brought from another wavevector."], "on_the_method": {"known_error": "We have no test on magnets or on bands as narrow as its holes', whose masses depend strongly on the functional and the U, and whose real carriers often hop as small polarons."}}, "run_times": {"this_property": ["r²SCAN+U single point with band energies, 6 runs (32 atoms, 96 k-points, spin-polarised): from 50 s (bands at 1 k-point) to 11 min (bands at 320 k-points) on 16 vCPUs (Intel Xeon), summing to 39 min.", "BoltzTraP2, band interpolation and Boltzmann transport (32 atoms, 4 bands, 486 irreducible k-points): 4 s on 4 vCPUs (Intel Xeon).", "Together these used 10 vCPU-hours."]}}